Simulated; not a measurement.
{"material": "Ag₃Sb on GaN(0001)", "family": "contacts to nitride semiconductors", "design": {"semiconductor": "GaN", "face": "(0001)", "contact": "Ag3Sb"}, "name": "Ag₃Sb on GaN(0001)", "semiconductor": "GaN", "semiconductor_face": "(0001)", "contact": "Ag3Sb", "contact_structure": "relaxed from COD 1510041", "contact_space_group": "Pmmn", "spin": "none, so any magnetic order is left out", "terminating_element": null, "segregated_element": null, "method": "Periodic cells of alternating semiconductor and contact, each with two interfaces and its own orientation of the contact, which takes the strain. The learned potential PET-MAD chose each cell's endings and arrangement. Our DFT code then relaxed all but the semiconductor's middle in r²SCAN (PAW, 480 eV). A barrier joins r²SCAN's Fermi level to the bulk's HSE06 band edges through the electrostatic potential in that middle, with spin–orbit coupling in the valence edge. It is the named face's, and the interface energy is the mean of that face's and the opposite one's. The interface energy is against the bulk semiconductor and the strained contact, whose strain energy is the learned potential's, at the chemical potentials given, which are in the middle of any range that is left free, and against the pure element for any added atoms. That with no reservoir has each cell at the potentials that favour it least, of those that the two crystals allow. A relaxation has settled once its forces are under 0.12 eV/Å and the next step promises under 0.03 eV, or once they are under 0.35 eV/Å and two steps have gained under 0.03 eV.", "check_against_measurements": {"summary": "This method failed its comparison with measurements on such contacts. Against published electron barriers of 13 contacts on GaN and AlN, it was 1.16 eV off (root mean square), though studies of n-type and p-type layers differ by more than that among themselves. Within one study, the difference between two contacts was 1.00 eV off, which is worse than the 0.42 eV of predicting none. AlGaN₂, BN, most compounds and interface energies are unchecked. That comparison came before the search was made to favour stoichiometric faces, and a rerun of most of its cases was still worse than predicting none. The calculated gaps of GaN and AlN are 3.15 and 5.61 eV, against a measured 3.43 (Liu et al., MRS Proceedings) and 6.02 (Physical Review B 82, 075208, 2010). So these values are this method's, and aren't known to be a real contact's.", "properties": {}}, "notes": ["on this polar face the barrier is rough, as the potential's slope in the semiconductor's middle is followed in a straight line to the face", "every interface is clean and at 0 K; the search lets the outer 3 to 4 Å of each crystal mix, which for a reactive metal can take up most or all of the contact, as that may be only 11 Å thick", "the search is short and can miss the lowest arrangement, and the barriers have no image lowering or band bending", "the k-mesh is shifted to leave out the zone's centre, so states at a band's very edge aren't sampled; a negative barrier means that the Fermi level lies in the band, and its size is rough", "VASP supplied the band edges' small steps from the k-mesh to the true extrema, and the spin–orbit shift", "in choosing the cells, any more or less N than a stoichiometric face has was priced at whichever end of the semiconductor's range of chemical potentials favours it least", "the search could add or remove outer atoms, so the element that meets the contact needn't be the one that usually ends this face"], "electron_barrier_eV": 0.69, "hole_barrier_eV": 2.47, "hse06_band_gap_eV": 3.15, "interface_energy_J_per_m2": 1.46, "interface_energy_with_no_reservoir_J_per_m2": 1.46, "values_are": "means over the cells", "cells_without_a_result": 0, "barrier_standard_error_eV": 0.19, "barrier_standard_error_is": "from the 0.27 eV by which such a contact's cells usually scatter", "chemical_potentials_against_the_elements_eV": {"Ga": -0.65, "N": -0.65, "Ag": 0.04, "Sb": 0.04}, "cells": [{"contact_face": "(100)", "contact_strains_percent": [6.3, 3.9], "area_angstrom2": 35.2, "formula": "Ag19Ga36N36Sb9", "electron_barrier_eV": 0.85, "hole_barrier_eV": 2.3, "interface_energy_J_per_m2": 1.39, "rough_electron_barrier_at_the_opposite_face_eV": 2.42, "k_mesh": [6, 4, 1], "largest_force_eV_per_angstrom": 0.111, "relaxation_settled": true, "thickest_mixed_layer_angstrom": 0.0, "contact_atoms": 28, "contact_atoms_over_3.6_angstrom_from_the_semiconductors": 20, "structure_from_the_learned_potential": {"lattice_angstrom": [[0.0, 5.523, 0.0], [-6.377, 0.0, 0.0], [2.068, 2.406, 40.363]], "species": ["Ag", "Ag", "Ag", "Sb", "Ag", "Ag", "Ag", "Sb", "N", "N", "N", "N", "Ga", "Ga", "Ga", "Ga", "N", "N", "N", "N", "Ga", "Ga", "Ga", "Ga", "N", "N", "N", "N", "Ga", "Ga", "Ga", "Ga", "N", "N", "N", "N", "Ga", "Ga", "Ga", "Ga", "N", "N", "N", "N", "Ga", "Ga", "Ga", "Ga", "N", "N", "N", "N", "Ga", "Ga", "Ga", "Ga", "N", "N", "N", "N", "Ga", "Ga", "Ga", "Ga", "N", "N", "N", "N", "Ga", "Ga", "Ga", "Ga", "N", "N", "N", "N", "Ga", "Ga", "Ga", "Ga", "Sb", "Sb", "Sb", "Ag", "Ag", "Ag", "Ag", "Sb", "Ag", "Ag", "Sb", "Ag", "Ag", "Ag", "Ag", "Sb", "Ag", "Ag", "Sb", "Ag"], "cartesian_positions_angstrom": [[0.013, 2.09, -15.133], [-1.677, 4.545, -15.06], [-4.666, 4.564, -15.057], [-3.206, 1.892, -15.022], [-3.167, 5.572, -12.829], [-4.825, 2.802, -12.831], [-1.556, 2.783, -12.838], [-6.377, 0.029, -12.81], [0.003, 5.519, -10.707], [-4.783, 2.758, -10.633], [-3.185, 0.003, -10.634], [-1.589, 2.758, -10.637], [-3.185, 1.84, -10.072], [-4.747, 4.583, -10.059], [-1.623, 4.582, -10.059], [-6.374, 1.876, -10.051], [-4.788, 4.606, -8.09], [-1.585, 4.606, -8.09], [0.002, 1.831, -8.087], [-3.186, 1.845, -8.083], [-3.186, 0.006, -7.473], [-4.78, 2.76, -7.471], [-1.594, 2.76, -7.47], [-6.375, 5.522, -7.456], [-3.187, -0.002, -5.507], [-4.782, 2.762, -5.506], [0.001, -0.0, -5.499], [-1.592, 2.762, -5.505], [-4.78, 4.602, -4.875], [0.002, 1.843, -4.875], [-1.594, 4.602, -4.875], [-3.187, 1.84, -4.878], [-4.783, 4.602, -2.917], [0.0, 1.841, -2.917], [-1.594, 4.602, -2.917], [-3.188, 1.841, -2.917], [-3.188, 0.0, -2.277], [-4.783, 2.761, -2.277], [0.0, 0.0, -2.277], [-1.594, 2.761, -2.277], [-3.188, 0.0, -0.32], [-4.783, 2.761, -0.32], [0.0, 0.0, -0.32], [-1.594, 2.761, -0.32], [-4.783, 4.602, 0.32], [0.0, 1.841, 0.32], [-1.594, 4.602, 0.32], [-3.188, 1.841, 0.32], [-4.783, 4.602, 2.277], [0.0, 1.841, 2.277], [-1.594, 4.602, 2.277], [-3.188, 1.841, 2.277], [-3.188, 0.0, 2.917], [-4.783, 2.761, 2.917], [0.0, 0.0, 2.917], [-1.594, 2.761, 2.917], [-3.19, -0.002, 4.881], [-4.786, 2.762, 4.878], [-0.001, -0.0, 4.882], [-1.597, 2.761, 4.881], [-4.783, 4.6, 5.502], [-0.001, 1.842, 5.501], [-1.594, 4.602, 5.503], [-3.193, 1.841, 5.496], [-6.38, 1.841, 7.471], [-1.592, 4.602, 7.475], [-4.78, 4.596, 7.473], [-3.2, 1.842, 7.464], [-3.19, 5.529, 8.075], [-1.604, 2.754, 8.074], [-4.789, 2.758, 8.097], [-6.369, 0.002, 8.077], [-1.618, 2.744, 10.045], [-3.184, 5.538, 10.05], [-6.354, 0.001, 10.052], [-4.802, 2.756, 10.085], [-3.204, 1.842, 10.736], [-1.584, 4.597, 10.622], [-4.768, 4.604, 10.688], [-0.023, 1.834, 10.718], [-1.51, 4.554, 13.256], [-4.388, 4.645, 13.386], [-0.485, 1.795, 13.402], [-3.552, 1.867, 13.429], [-4.471, 4.055, 16.121], [-5.55, 1.298, 15.908], [-2.424, 1.681, 16.161], [-1.223, 4.472, 16.294], [-2.861, 5.385, 18.417], [-0.929, 2.45, 18.469], [-4.319, 2.388, 18.406], [-5.876, 5.35, 18.435], [-2.632, 1.587, 20.714], [-4.326, 4.34, 20.745], [-5.822, 1.492, 20.785], [-1.163, 4.41, 20.674], [-2.723, 5.333, 22.948], [-1.086, 2.44, 22.982], [-4.308, 2.399, 23.138], [-5.974, 5.238, 22.985]]}, "structure_relaxed_in_r2scan": {"lattice_angstrom": [[0.0, 5.523, 0.0], [-6.377, 0.0, 0.0], [1.84, 2.06, 40.733]], "species": ["Ag", "Ag", "Ag", "Sb", "Ag", "Ag", "Ag", "Sb", "N", "N", "N", "N", "Ga", "Ga", "Ga", "Ga", "N", "N", "N", "N", "Ga", "Ga", "Ga", "Ga", "N", "N", "N", "N", "Ga", "Ga", "Ga", "Ga", "N", "N", "N", "N", "Ga", "Ga", "Ga", "Ga", "N", "N", "N", "N", "Ga", "Ga", "Ga", "Ga", "N", "N", "N", "N", "Ga", "Ga", "Ga", "Ga", "N", "N", "N", "N", "Ga", "Ga", "Ga", "Ga", "N", "N", "N", "N", "Ga", "Ga", "Ga", "Ga", "N", "N", "N", "N", "Ga", "Ga", "Ga", "Ga", "Sb", "Sb", "Sb", "Ag", "Ag", "Ag", "Ag", "Sb", "Ag", "Ag", "Sb", "Ag", "Ag", "Ag", "Ag", "Sb", "Ag", "Ag", "Sb", "Ag"], "cartesian_positions_angstrom": [[0.029, 2.073, -15.183], [-1.602, 4.544, -15.106], [-4.746, 4.59, -15.097], [-3.199, 1.864, -15.011], [-3.153, 5.56, -12.831], [-4.802, 2.839, -12.848], [-1.557, 2.81, -12.851], [-6.387, 0.03, -12.805], [-0.001, 5.521, -10.709], [-4.78, 2.76, -10.653], [-3.188, -0.003, -10.64], [-1.596, 2.758, -10.652], [-3.188, 1.839, -10.076], [-4.748, 4.582, -10.057], [-1.629, 4.58, -10.055], [-6.376, 1.884, -10.057], [-4.789, 4.605, -8.096], [-1.586, 4.604, -8.094], [0.001, 1.833, -8.097], [-3.188, 1.843, -8.09], [-3.188, 0.005, -7.472], [-4.78, 2.758, -7.47], [-1.596, 2.757, -7.47], [-6.376, 5.521, -7.458], [-3.188, -0.001, -5.509], [-4.784, 2.762, -5.508], [0.0, 0.002, -5.502], [-1.593, 2.762, -5.507], [-4.782, 4.603, -4.876], [0.0, 1.844, -4.875], [-1.595, 4.603, -4.876], [-3.188, 1.842, -4.879], [-4.783, 4.602, -2.917], [0.0, 1.841, -2.917], [-1.594, 4.602, -2.917], [-3.188, 1.841, -2.917], [-3.188, 0.0, -2.277], [-4.783, 2.761, -2.277], [0.0, 0.0, -2.277], [-1.594, 2.761, -2.277], [-3.188, 0.0, -0.32], [-4.783, 2.761, -0.32], [0.0, 0.0, -0.32], [-1.594, 2.761, -0.32], [-4.783, 4.602, 0.32], [0.0, 1.841, 0.32], [-1.594, 4.602, 0.32], [-3.188, 1.841, 0.32], [-4.783, 4.602, 2.277], [0.0, 1.841, 2.277], [-1.594, 4.602, 2.277], [-3.188, 1.841, 2.277], [-3.188, 0.0, 2.917], [-4.783, 2.761, 2.917], [0.0, 0.0, 2.917], [-1.594, 2.761, 2.917], [-3.198, -0.001, 4.878], [-4.784, 2.762, 4.873], [0.003, -0.001, 4.876], [-1.599, 2.76, 4.883], [-4.787, 4.594, 5.516], [0.005, 1.84, 5.502], [-1.597, 4.611, 5.499], [-3.2, 1.839, 5.509], [-6.366, 1.839, 7.461], [-1.601, 4.618, 7.454], [-4.787, 4.579, 7.487], [-3.21, 1.833, 7.471], [-3.199, 5.518, 8.1], [-1.601, 2.764, 8.038], [-4.787, 2.745, 8.147], [-6.378, -0.002, 8.09], [-1.605, 2.777, 9.948], [-3.202, 5.513, 10.064], [-6.37, -0.008, 10.054], [-4.782, 2.727, 10.174], [-3.123, 1.824, 10.758], [-1.596, 4.578, 10.668], [-4.784, 4.606, 10.731], [-0.074, 1.83, 10.719], [-1.554, 4.49, 13.346], [-4.923, 4.649, 13.532], [-1.556, 1.738, 13.036], [-4.37, 1.851, 13.943], [-4.629, 3.57, 16.214], [-5.816, 0.835, 16.155], [-2.493, 1.326, 16.236], [-1.397, 4.054, 16.519], [-2.952, 5.117, 18.587], [-1.138, 2.03, 18.682], [-4.527, 2.032, 18.664], [-6.082, 4.917, 18.647], [-2.896, 1.237, 21.0], [-4.462, 4.012, 20.955], [-6.016, 1.137, 21.016], [-1.377, 4.012, 21.01], [-2.85, 4.994, 23.271], [-1.286, 2.112, 23.295], [-4.542, 2.092, 23.404], [-6.212, 4.909, 23.27]]}}, {"contact_face": "(010)", "contact_strains_percent": [3.9, -2.1], "area_angstrom2": 52.8, "formula": "Ag25Ga54N54Sb10", "electron_barrier_eV": 0.52, "hole_barrier_eV": 2.63, "interface_energy_J_per_m2": 1.53, "rough_electron_barrier_at_the_opposite_face_eV": 2.06, "k_mesh": [6, 4, 1], "largest_force_eV_per_angstrom": 0.066, "relaxation_settled": true, "thickest_mixed_layer_angstrom": 0.0, "contact_atoms": 35, "contact_atoms_over_3.6_angstrom_from_the_semiconductors": 25, "structure_from_the_learned_potential": {"lattice_angstrom": [[0.0, 5.523, 0.0], [-9.565, 0.0, 0.0], [1.61, -1.984, 37.538]], "species": ["Sb", "Ag", "Ag", "Sb", "Ag", "Ag", "Ag", "Ag", "Ag", "Ag", "Sb", "Sb", "N", "N", "N", "N", "N", "N", "Ga", "Ga", "Ga", "Ga", "Ga", "Ga", "N", "N", "N", "N", "N", "N", "Ga", "Ga", "Ga", "Ga", "Ga", "Ga", "N", "N", "N", "N", "N", "N", "Ga", "Ga", "Ga", "Ga", "Ga", "Ga", "N", "N", "N", "N", "N", "N", "Ga", "Ga", "Ga", "Ga", "Ga", "Ga", "N", "N", "N", "N", "N", "N", "Ga", "Ga", "Ga", "Ga", "Ga", "Ga", "N", "N", "N", "N", "N", "N", "Ga", "Ga", "Ga", "Ga", "Ga", "Ga", "N", "N", "N", "N", "N", "N", "Ga", "Ga", "Ga", "Ga", "Ga", "Ga", "N", "N", "N", "N", "N", "N", "Ga", "Ga", "Ga", "Ga", "Ga", "Ga", "N", "N", "N", "Ga", "N", "N", "N", "Ga", "Ga", "Ga", "Ga", "Ga", "Sb", "Sb", "Ag", "Ag", "Ag", "Ag", "Ag", "Ag", "Ag", "Sb", "Sb", "Ag", "Ag", "Ag", "Ag", "Ag", "Ag", "Sb", "Sb", "Ag", "Ag", "Ag", "Ag"], "cartesian_positions_angstrom": [[-9.561, 0.802, -15.812], [-6.276, 1.817, -15.356], [-3.33, 1.842, -15.338], [-4.778, 4.82, -15.06], [-7.775, 4.369, -14.827], [-1.788, 4.379, -14.821], [-4.784, 2.943, -12.92], [-6.299, 0.218, -12.839], [-3.27, 0.228, -12.838], [-9.558, 5.436, -12.884], [-8.09, 2.532, -12.772], [-1.464, 2.531, -12.772], [-4.78, 2.772, -10.699], [-7.977, 2.756, -10.685], [-1.581, 2.756, -10.686], [-6.373, 0.005, -10.638], [-3.186, 0.006, -10.639], [-9.562, 5.51, -10.641], [-4.779, 4.602, -10.083], [-3.23, 1.83, -10.06], [-6.327, 1.83, -10.059], [-7.96, 4.636, -10.067], [-1.598, 4.636, -10.068], [-9.561, 1.793, -10.007], [-3.183, 1.85, -8.097], [-6.377, 1.85, -8.096], [-4.78, 4.604, -8.094], [-7.968, 4.593, -8.096], [-1.593, 4.594, -8.097], [-9.563, 1.844, -8.077], [-3.19, 0.001, -7.477], [-6.371, 5.523, -7.476], [-4.78, 2.772, -7.466], [-9.563, 5.508, -7.465], [-1.6, 2.766, -7.454], [-7.962, 2.765, -7.454], [-6.376, 0.001, -5.511], [-7.969, 2.761, -5.501], [-3.186, 0.001, -5.511], [-4.782, 2.761, -5.506], [0.001, -0.001, -5.507], [-1.594, 2.76, -5.501], [-7.968, 4.604, -4.873], [0.002, 1.84, -4.872], [-4.781, 4.604, -4.877], [-6.373, 1.839, -4.874], [-1.595, 4.604, -4.873], [-3.189, 1.839, -4.874], [-7.971, 4.602, -2.917], [0.0, 1.841, -2.917], [-4.783, 4.602, -2.917], [-6.377, 1.841, -2.917], [-1.594, 4.602, -2.917], [-3.188, 1.841, -2.917], [-6.377, 0.0, -2.277], [-7.971, 2.761, -2.277], [-3.188, 0.0, -2.277], [-4.783, 2.761, -2.277], [0.0, 0.0, -2.277], [-1.594, 2.761, -2.277], [-6.377, 0.0, -0.32], [-7.971, 2.761, -0.32], [-3.188, 0.0, -0.32], [-4.783, 2.761, -0.32], [0.0, 0.0, -0.32], [-1.594, 2.761, -0.32], [-7.971, 4.602, 0.32], [0.0, 1.841, 0.32], [-4.783, 4.602, 0.32], [-6.377, 1.841, 0.32], [-1.594, 4.602, 0.32], [-3.188, 1.841, 0.32], [-7.971, 4.602, 2.277], [0.0, 1.841, 2.277], [-4.783, 4.602, 2.277], [-6.377, 1.841, 2.277], [-1.594, 4.602, 2.277], [-3.188, 1.841, 2.277], [-6.377, 0.0, 2.917], [-7.971, 2.761, 2.917], [-3.188, 0.0, 2.917], [-4.783, 2.761, 2.917], [0.0, 0.0, 2.917], [-1.594, 2.761, 2.917], [-6.373, -0.0, 4.882], [-7.973, 2.75, 4.872], [-3.19, 0.004, 4.881], [-4.779, 2.758, 4.881], [-0.006, -0.001, 4.882], [-1.599, 2.758, 4.881], [-7.972, 4.591, 5.479], [-0.004, 1.844, 5.501], [-4.777, 4.598, 5.501], [-6.375, 1.845, 5.501], [-1.602, 4.598, 5.501], [-3.189, 1.841, 5.515], [-1.61, 4.598, 7.472], [-4.771, 4.598, 7.471], [-7.974, 4.573, 7.432], [-9.576, 1.847, 7.474], [-6.371, 1.847, 7.474], [-3.191, 1.847, 7.498], [-9.558, -0.012, 8.028], [-6.39, -0.012, 8.027], [-3.19, 5.532, 8.099], [-4.783, 2.768, 8.114], [-1.599, 2.768, 8.117], [-7.974, 2.747, 8.098], [-9.541, 5.492, 9.952], [-6.41, 5.493, 9.951], [-3.192, 5.552, 10.098], [-3.194, 1.865, 10.814], [-1.602, 2.789, 10.126], [-4.784, 2.79, 10.122], [-7.976, 2.713, 10.104], [-7.975, 4.58, 10.695], [-4.821, 4.651, 10.653], [-1.564, 4.65, 10.656], [-6.378, 1.789, 10.693], [-0.008, 1.789, 10.697], [-0.827, 0.6, 12.983], [-5.538, 0.617, 12.98], [-7.974, 4.513, 13.238], [-7.962, 1.653, 14.454], [-5.597, 3.315, 14.344], [-0.773, 3.289, 14.363], [-3.185, 2.069, 13.506], [-0.816, 0.521, 15.882], [-5.562, 0.521, 15.88], [-3.184, 4.077, 15.727], [-7.97, 4.099, 16.055], [-5.528, 3.132, 17.286], [-0.847, 3.131, 17.303], [-7.971, 1.421, 17.425], [-3.188, 1.488, 17.195], [-7.972, 4.044, 18.89], [-3.187, 4.246, 18.706], [-5.583, 0.521, 18.918], [-0.79, 0.52, 18.924], [-7.975, 1.533, 20.489], [-3.189, 1.436, 20.101], [-5.485, 3.289, 20.163], [-0.894, 3.3, 20.18]]}, "structure_relaxed_in_r2scan": {"lattice_angstrom": [[0.0, 5.523, 0.0], [-9.565, 0.0, 0.0], [1.617, -2.142, 37.75]], "species": ["Sb", "Ag", "Ag", "Sb", "Ag", "Ag", "Ag", "Ag", "Ag", "Ag", "Sb", "Sb", "N", "N", "N", "N", "N", "N", "Ga", "Ga", "Ga", "Ga", "Ga", "Ga", "N", "N", "N", "N", "N", "N", "Ga", "Ga", "Ga", "Ga", "Ga", "Ga", "N", "N", "N", "N", "N", "N", "Ga", "Ga", "Ga", "Ga", "Ga", "Ga", "N", "N", "N", "N", "N", "N", "Ga", "Ga", "Ga", "Ga", "Ga", "Ga", "N", "N", "N", "N", "N", "N", "Ga", "Ga", "Ga", "Ga", "Ga", "Ga", "N", "N", "N", "N", "N", "N", "Ga", "Ga", "Ga", "Ga", "Ga", "Ga", "N", "N", "N", "N", "N", "N", "Ga", "Ga", "Ga", "Ga", "Ga", "Ga", "N", "N", "N", "N", "N", "N", "Ga", "Ga", "Ga", "Ga", "Ga", "Ga", "N", "N", "N", "Ga", "N", "N", "N", "Ga", "Ga", "Ga", "Ga", "Ga", "Sb", "Sb", "Ag", "Ag", "Ag", "Ag", "Ag", "Ag", "Ag", "Sb", "Sb", "Ag", "Ag", "Ag", "Ag", "Ag", "Ag", "Sb", "Sb", "Ag", "Ag", "Ag", "Ag"], "cartesian_positions_angstrom": [[-9.555, 0.877, -15.97], [-6.3, 1.781, -15.331], [-3.356, 1.832, -15.318], [-4.773, 4.789, -15.066], [-7.812, 4.459, -14.869], [-1.75, 4.477, -14.861], [-4.787, 2.993, -12.875], [-6.314, 0.173, -12.825], [-3.254, 0.186, -12.824], [-9.559, 5.425, -12.852], [-8.069, 2.53, -12.797], [-1.488, 2.532, -12.8], [-4.781, 2.761, -10.678], [-7.975, 2.757, -10.708], [-1.585, 2.757, -10.711], [-6.368, -0.004, -10.628], [-3.194, -0.003, -10.628], [-9.563, 5.511, -10.614], [-4.781, 4.595, -10.065], [-3.228, 1.821, -10.059], [-6.333, 1.82, -10.057], [-7.96, 4.634, -10.063], [-1.601, 4.634, -10.065], [-9.564, 1.796, -10.016], [-3.182, 1.844, -8.093], [-6.381, 1.844, -8.092], [-4.782, 4.597, -8.08], [-7.967, 4.587, -8.092], [-1.595, 4.587, -8.093], [-9.564, 1.843, -8.082], [-3.189, -0.006, -7.472], [-6.374, 5.517, -7.471], [-4.781, 2.763, -7.462], [-9.564, 5.505, -7.47], [-1.599, 2.761, -7.45], [-7.964, 2.76, -7.45], [-6.378, -0.002, -5.506], [-7.971, 2.758, -5.497], [-3.186, -0.001, -5.506], [-4.782, 2.757, -5.501], [0.0, -0.003, -5.509], [-1.593, 2.758, -5.497], [-7.97, 4.602, -4.875], [0.001, 1.837, -4.873], [-4.782, 4.601, -4.878], [-6.375, 1.837, -4.874], [-1.594, 4.602, -4.875], [-3.189, 1.838, -4.874], [-7.971, 4.602, -2.917], [0.0, 1.841, -2.917], [-4.783, 4.602, -2.917], [-6.377, 1.841, -2.917], [-1.594, 4.602, -2.917], [-3.188, 1.841, -2.917], [-6.377, 0.0, -2.277], [-7.971, 2.761, -2.277], [-3.188, 0.0, -2.277], [-4.783, 2.761, -2.277], [0.0, 0.0, -2.277], [-1.594, 2.761, -2.277], [-6.377, 0.0, -0.32], [-7.971, 2.761, -0.32], [-3.188, 0.0, -0.32], [-4.783, 2.761, -0.32], [0.0, 0.0, -0.32], [-1.594, 2.761, -0.32], [-7.971, 4.602, 0.32], [0.0, 1.841, 0.32], [-4.783, 4.602, 0.32], [-6.377, 1.841, 0.32], [-1.594, 4.602, 0.32], [-3.188, 1.841, 0.32], [-7.971, 4.602, 2.277], [0.0, 1.841, 2.277], [-4.783, 4.602, 2.277], [-6.377, 1.841, 2.277], [-1.594, 4.602, 2.277], [-3.188, 1.841, 2.277], [-6.377, 0.0, 2.917], [-7.971, 2.761, 2.917], [-3.188, 0.0, 2.917], [-4.783, 2.761, 2.917], [0.0, 0.0, 2.917], [-1.594, 2.761, 2.917], [-6.373, 0.0, 4.879], [-7.972, 2.75, 4.868], [-3.19, 0.006, 4.88], [-4.779, 2.761, 4.879], [-0.006, -0.0, 4.879], [-1.6, 2.761, 4.879], [-7.972, 4.591, 5.477], [-0.005, 1.846, 5.501], [-4.776, 4.6, 5.504], [-6.374, 1.846, 5.501], [-1.603, 4.6, 5.503], [-3.189, 1.843, 5.516], [-1.61, 4.601, 7.466], [-4.77, 4.601, 7.466], [-7.973, 4.573, 7.42], [-9.576, 1.849, 7.465], [-6.37, 1.849, 7.465], [-3.19, 1.848, 7.491], [-9.553, -0.012, 8.031], [-6.393, -0.012, 8.031], [-3.19, 5.534, 8.107], [-4.781, 2.77, 8.122], [-1.599, 2.77, 8.122], [-7.973, 2.748, 8.099], [-9.532, 5.498, 9.946], [-6.415, 5.497, 9.947], [-3.191, 5.556, 10.1], [-3.19, 1.869, 10.831], [-1.599, 2.793, 10.119], [-4.782, 2.793, 10.119], [-7.973, 2.714, 10.087], [-7.974, 4.579, 10.718], [-4.826, 4.662, 10.651], [-1.555, 4.662, 10.652], [-6.376, 1.788, 10.692], [-0.005, 1.788, 10.693], [-0.826, 0.65, 12.987], [-5.551, 0.653, 12.988], [-7.977, 4.478, 13.252], [-7.967, 1.639, 14.416], [-5.596, 3.297, 14.454], [-0.78, 3.275, 14.473], [-3.188, 2.101, 13.5], [-0.908, 0.521, 15.894], [-5.469, 0.525, 15.888], [-3.186, 4.031, 15.766], [-7.976, 4.035, 16.07], [-5.537, 3.148, 17.363], [-0.845, 3.15, 17.385], [-7.98, 1.423, 17.431], [-3.188, 1.548, 17.36], [-7.984, 4.184, 18.942], [-3.194, 4.242, 18.812], [-5.568, 0.571, 18.935], [-0.82, 0.575, 18.962], [-7.978, 1.541, 20.52], [-3.209, 1.299, 20.292], [-5.486, 3.267, 20.298], [-0.91, 3.287, 20.327]]}}], "run_times": ["structure search with the learned potential PET-MAD, 2 runs (100 to 143 atoms): 335 to 502 s each on 16 vCPUs (Intel Xeon).", "r²SCAN relaxation in our DFT code, 2 runs (100 to 143 atoms): 136 to 337 s each on 16 vCPUs (AMD EPYC, Intel Xeon).", "r²SCAN single point in our DFT code (100 atoms): 294 s on 16 vCPUs (AMD EPYC).", "r²SCAN single point in our DFT code (143 atoms): 253 s on 16 vCPUs (AMD EPYC)."]}